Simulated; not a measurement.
{"fragment": "Ta(HCl)(NH2)Cl2", "formula": "TaH3NCl3", "face": "ε-TaN(10-11)", "about": "Part of a network of reactions for the thermal atomic layer deposition of TaN on itself. The slab was cut from the crystal at rev-vdW-DF2's lattice (a = 5.210, c = 2.913 Å), and is 9.2 Å thick, with its lowest 58% of atoms held and N outermost. In rev-vdW-DF2 it had the lowest surface energy of 12 endings with the film's own formula, of 4 low-index faces that aren't polar, each in its smallest cell. In rev-vdW-DF2's tests of this slab with Cl, CO and an adatom, a finer k-mesh than the energies' moved an energy of adsorption by up to 0.02 eV (0.7%), a wider cell (where the site was the same) by 0.006 eV (0.3%), and more held layers by 0.03 eV (1.1%), where the percentages are of those energies' mean size. Vibrations are taken on a rigid slab, so by the reduced mass the stretch of a bond to one of its N, other than H's, can be a quarter or more too low. The film is taken to be this form of the crystal, though it may grow in another, or be amorphous.", "method": "Plane-wave PAW DFT. rev-vdW-DF2 made the structures and vibrations, from starts that learned potentials proposed, and r²SCAN+rVV10, optB88-vdW and RPBE are single points on those structures. optB88-vdW is close kin to rev-vdW-DF2, so their agreement shows little, and RPBE has no dispersion, so it binds large fragments too weakly. A star marks what is adsorbed. Each fragment is alone in its cell on a clean face, where a film that grows is crowded and rough. Energies are electronic, with no zero-point energy unless they say so. The slab is Ta48N48, with its lowest 56 atoms held, in a cell of 1.12 nm² by 25 Å, with a dipole correction. Its k-mesh is 2×2 shifted for structures and 3×3 shifted for energies, which are extrapolated from a Gaussian smearing of 0.2 eV. Each energy had a search for lower electronic states. rev-vdW-DF2's also tested for a magnet, and the other methods have spin only where it found one. Free molecules and solids were relaxed in rev-vdW-DF2 too, in cells and meshes of their own, and each method has one cutoff for them and the slab. Atoms count as bonded within 1.22 times the sum of their covalent radii plus 0.1 Å, and hollows of different stacking aren't told apart. Wavenumbers are with the slab held still, so by the reduced mass the stretch of a bond to one of its atoms is too low, by up to about half where that atom is much the lighter.", "search": "The learned potential PET-MAD relaxed 112 starts, which were made by docking it at random sites. It then tried 96 changes to the lowest. Another learned potential relaxed 144 more starts. DFT relaxed 5 of the proposed structures.", "known_errors": ["Against 9 binding energies of H, O and small molecules on Ru, Rh and Ir, derived from measurements, the mean absolute error was 0.33 eV (29% of the mean size) in rev-vdW-DF2, 0.49 (43%) in r²SCAN+rVV10, 0.33 (29%) in optB88-vdW and 0.29 (25%) in RPBE. In rev-vdW-DF2, all of them were too strong. RPBE's error is mostly that of NH₃ and two alkanes, which it binds too weakly or not at all. In rev-vdW-DF2, 7 differences between them of over 0.2 eV (0.61 on average) were 25% off, and 100% had the right sign. So rev-vdW-DF2 missed our pass mark (0.2 eV and 25%, with differences under 50% off and 85% right in sign). Trends between faces are barely tested. No measured case had a halogen, a precursor or a large ligand, or was on Mo or a compound.", "In all 26 whole reactions that were checked against tabulated enthalpies (of metal halides, carbonyls and RuO₄), all four methods put the way from the gaseous precursor to the film too far uphill, by a mean 1.6 to 1.9 eV a molecule (47% to 57% of the mean size). Their spread doesn't show this error, and how it's shared among the steps is unknown.", "A random 75 early fragments were searched again, about three times as hard and from another seed. In rev-vdW-DF2 that found a state over 0.1 eV lower (3% of a mean formation energy) in 6 of them, by at most 0.8 eV. The larger ones among them had had about 50 to 65 starts on PET-MAD, where later ones have 112."], "first_starts_that_became_something_else_on_PET-MAD": {"Ta(NH2)Cl3* + H*": 49, "Ta(NH2)Cl2* + Cl* + H*": 24, "Ta(NH2)Cl2* + HCl*": 8, "Ta(NH3)Cl3*": 5, "others": 14}, "formation_energy_eV": {"reaction": "Ta(solid) + 3 HCl(g) + NH3(g) → Ta(HCl)(NH2)Cl2* + 1.5 H2(g)", "rev-vdW-DF2": -5.47, "r²SCAN+rVV10": -5.88, "optB88-vdW": -5.76, "RPBE": -3.65, "range": "2.23 eV, 43% of their mean size (0.41 eV without RPBE)", "signs": "agree"}, "in_rev-vdW-DF2": {"bonded": "Ta to 1 N and 4 Ta; Cl to 1 Ta (×2); N to 1 Ta", "bonds_to_the_slab_Å": {"Ta1–N(s)": [2.2], "Ta1–Ta(s)": [2.81, 2.96, 3.05, 3.29], "Cl4–Ta(s)": [2.53], "Cl5–Ta(s)": [2.54], "N6–Ta(s)": [2.22]}, "own_bonds_Å": {"Ta1–Cl2": 2.62, "Cl2–H3": 1.32, "Ta1–Cl4": 2.56, "Ta1–Cl5": 2.52, "Ta1–N6": 2.11, "N6–H7": 1.03, "N6–H8": 1.02}, "bader_charge_e": -0.52, "bader_charges_e": {"Ta1": 1.3, "Cl2": -0.31, "H3": 0.3, "Cl4": -0.64, "Cl5": -0.66, "N6": -1.25, "H7": 0.37, "H8": 0.38}, "work_function_eV": {"clean": 4.28, "with_it": 3.8}, "d_band_centre_of_the_bonded_atoms_when_clean_eV": 0.9, "largest_move_of_a_slab_atom_Å": 0.24, "wavenumbers_cm-1": "57 63 77 91 119 141 153 167 174 199 247 251 271 322 381 502 518 675 731 775 1507 2458 3330 3422", "poses_and_their_eV_above_it_on_the_structures_mesh": [["Ta to 1 N and 4 Ta; Cl to 1 Ta (×2); N to 1 Ta", 0.0], ["Ta to 2 N and 4 Ta; Cl to 1 Ta (×2); N to 1 Ta", 0.04], ["Ta to 2 N and 3 Ta; Cl to 1 Ta; Cl to 2 Ta; N to 1 Ta", 0.21]], "structure_Å": "Ta1 0.00 0.00 1.30; Cl2 2.25 0.51 2.54; H3 2.04 1.80 2.78; Cl4 -0.46 -2.42 2.00; Cl5 -0.36 2.38 2.04; N6 -2.10 -0.08 1.51; H7 -2.54 -0.95 1.83; H8 -2.58 0.71 1.96; Ta(s) 1.05 0.28 -1.29; Ta(s) -2.31 0.21 -0.68; Ta(s) -0.20 2.77 -0.46; Ta(s) -0.24 -2.33 -0.52; N(s) 1.41 -1.23 0.14"}, "doubts": ["Some of these results are doubtful; see the notes after them."], "notes_on_the_results": {"doubts": ["In DFT 2 of its 5 starts didn't stay whole, and the lowest of those became Ta(NH2)Cl3* + H*, so this minimum may be a high and short-lived one, whose energy is no guide to how strongly the face binds it."]}, "run_times": ["a search for a fragment's poses with the learned potential PET-MAD (104 atoms): 753 s on 16 vCPUs (Intel Xeon).", "relaxations with a learned potential, and not DFT (104 atoms): 30 s on one shared H100.", "rev-vdW-DF2 relaxation of a slab, 6 runs (96 to 104 atoms): 72 to 1,538 s each on 16 vCPUs (AMD EPYC, Intel Xeon).", "rev-vdW-DF2 single point on a slab, with a search for lower electronic states, 4 runs (96 to 104 atoms): 51 to 1,028 s each on 16 vCPUs (AMD EPYC, Intel Xeon).", "r²SCAN+rVV10 single point on a slab, with a search for lower electronic states, 2 runs (96 to 104 atoms): 279 to 514 s each on 16 vCPUs (AMD EPYC, Intel Xeon).", "optB88-vdW single point on a slab, with a search for lower electronic states, 2 runs (96 to 104 atoms): 78 to 104 s each on 16 vCPUs (AMD EPYC).", "RPBE single point on a slab, with a search for lower electronic states, 2 runs (96 to 104 atoms): 87 to 153 s each on 16 vCPUs (AMD EPYC, Intel Xeon).", "rev-vdW-DF2 force constants of an adsorbate by finite differences in the DFT code, 2 runs (104 atoms): 528 to 759 s each on 16 vCPUs (AMD EPYC)."]}